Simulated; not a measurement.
{"formula": "Co3Ni4Rh", "space_group": "C2/m", "property": "band gap", "method": {"name": "HSE06, without phonons or spin–orbit coupling", "program": "dft", "known_error": "In our tests HSE06 closed several narrow gaps, of up to 0.3 eV, and an optical one of 0.75 eV. A zero can also be false where the real crystal has a lower symmetry."}, "notes": ["The remaining notes are on the crystal's structure and ground state.", "r²SCAN puts the magnetic metals Cr, Fe and Co too low in energy beside many of their compounds, so one that has been made can seem unstable, most of all where that element is among its competing phases.", "r²SCAN can give a metal moments that are too large, or that the real one lacks, and can choose the wrong order."], "caution": "The crystal's structure or ground state is in some doubt; see the notes after the results.", "values": {"band_gap_eV": 0.0}, "structure": {"cell": {"a": 16.921, "b": 2.519, "c": 4.313, "beta": 104.48}, "sites": [["Co", "2a", 0, 0, 0], ["Co", "4i", 0.2501, 0, 0.2492], ["Ni", "4i", 0.1285, 0, 0.4631], ["Ni", "4i", 0.3729, 0, 0.0324], ["Rh", "2d", 0, 0.5, 0.5]], "relaxed_in": "r²SCAN", "starting_structure": "a calculated one from the Alexandria database"}, "ground_state": {"method": "r²SCAN", "program": "dft", "energy_above_hull_meV_per_atom": 52, "band_gap_eV": 0.0, "magnetic_order": "ferromagnetic"}, "notes_on_the_results": {"notes": ["Neither spin has a gap at the Fermi level in HSE06.", "HSE06's result is from a start with a U on the d or f orbitals (but none in the result), which ends 26 meV per atom below the usual start, with no atom moved.", "The remaining notes are on the crystal's structure and ground state.", "The ground state leaves out spin–orbit coupling, which is strong on Rh, and can change or remove the moments, and with them the order and any gap."]}, "run_times": {"this_property": ["HSE06 single point with band energies, 2 runs (8 atoms, 225 k-points, bands at 13 k-points, spin-polarised): 90 to 91 s each on 16 vCPUs (AMD EPYC).", "HSE06 single point (8 atoms, 225 k-points, spin-polarised): 65 s on 16 vCPUs (AMD EPYC).", "Together these used 66 vCPU-minutes."]}}